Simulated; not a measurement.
{"formula": "C8H12ClN3O3S", "space_group": "P2_1", "property": "relaxed structure and formation energy", "method": {"name": "r²SCAN+rVV10", "program": "dft", "known_error": "On molecular and organic crystals with hydrogen in our tests, none with a Hubbard U, it put 14 formation energies 0.1 eV per atom below their measured enthalpies, and made volumes 5% too small, on average. Its competing phases and elements may have used any of our builds. Put on one zero, their energies agreed within 0.13 meV per atom in nine of ten, but about one magnetic run in fifty ended in another state."}, "notes": ["The hull is built from a list of measured and predicted phases of these elements, in the same method. Most of those were relaxed by a learned potential and then loosely by DFT, which in a few left the potential's cell as it was.", "The formation energy leaves out zero-point energy, which matters with so much hydrogen, and in our tests those of compounds rich in N–H bonds lay 0.06 to 0.19 eV per atom below their measured enthalpies.", "The cohesive energy is relative to free atoms, and not to free molecules.", "An organic compound can lie far above the hull and still keep, since its bonds change only over high barriers.", "The groups are judged by their atoms' distances, and leave out bonds to metals.", "A label such as C1 counts that element's sites, in the structure's order.", "The formation energy is relative to graphite, H₂ molecules, O₂ molecules, N₂ molecules, orthorhombic S₈ and Cl₂ molecules.", "Our list of phases has no other structure of this formula, so none was compared.", "In a crystal of molecules, the gap in r²SCAN+rVV10 was typically 35 to 45% narrower than by G₀W₀ in our tests."], "structure": {"cell": {"a": 5.75, "b": 16.304, "c": 6.215, "beta": 114.63}, "sites": [["C", "2a", 0.0018, 0, 0.0404], ["C", "2a", 0.0436, 0.098, 0.7761], ["C", "2a", 0.1053, 0.5433, 0.1756], ["C", "2a", 0.1254, 0.2515, 0.3178], ["C", "2a", 0.3922, 0.237, 0.5099], ["C", "2a", 0.4062, 0.0706, 0.1437], ["C", "2a", 0.3857, 0.2588, 0.9132], ["C", "2a", 0.4471, 0.1714, 0.8702], ["H", "2a", 0.0259, 0.6334, 0.3859], ["H", "2a", 0.0501, 0.4213, 0.7303], ["H", "2a", 0.0781, 0.1996, 0.1938], ["H", "2a", 0.1237, 0.8119, 0.604], ["H", "2a", 0.126, 0.3074, 0.2204], ["H", "2a", 0.1797, 0.2667, 0.8548], ["H", "2a", 0.3002, 0.5324, 0.2996], ["H", "2a", 0.3109, 0.4335, 1.0091], ["H", "2a", 0.3222, 0.9884, 0.3526], ["H", "2a", 0.3539, 0.6564, 0.0174], ["H", "2a", 0.5099, 0.7764, 0.9025], ["H", "2a", 0.5328, 0.232, 0.4345], ["O", "2a", 0.0595, 0.7556, 0.5884], ["O", "2a", 0.3937, 0.1617, 0.6286], ["O", "2a", 0.373, 0.5815, 0.7171], ["N", "2a", 0.1245, 0.4443, 0.8974], ["N", "2a", 0.2468, 0.0172, 0.1902], ["N", "2a", 0.2918, 0.1111, 0.928], ["S", "2a", 0.4972, 0.818, 0.2653], ["Cl", "2a", 0.3188, 0.9229, 0.6638]], "relaxed_in": "r²SCAN+rVV10", "before_relaxation": {"source": "a measured one from the Crystallography Open Database", "space_group": "P2_1", "cell": {"a": 6.077, "b": 16.324, "c": 6.344, "beta": 115.58}, "sites": [["C", "2a", 0.0101, 0, 0.0411], ["C", "2a", 0.0537, 0.0938, 0.7757], ["C", "2a", 0.0896, 0.5405, 0.177], ["C", "2a", 0.1344, 0.2638, 0.3601], ["C", "2a", 0.3837, 0.2418, 0.5374], ["C", "2a", 0.3944, 0.0699, 0.1444], ["C", "2a", 0.4185, 0.2529, 0.9468], ["C", "2a", 0.4448, 0.1659, 0.8762], ["H", "2a", 0.0102, 0.6218, 0.3659], ["H", "2a", 0.0454, 0.4238, 0.7592], ["H", "2a", 0.0772, 0.2227, 0.2375], ["H", "2a", 0.0953, 0.8139, 0.5597], ["H", "2a", 0.1396, 0.3161, 0.2898], ["H", "2a", 0.25, 0.2651, 0.9117], ["H", "2a", 0.2496, 0.5309, 0.2852], ["H", "2a", 0.2625, 0.4354, 0.9871], ["H", "2a", 0.2977, 0.9922, 0.322], ["H", "2a", 0.3844, 0.6487, 0.0415], ["H", "2a", 0.4812, 0.7617, 0.8878], ["H", "2a", 0.4897, 0.2369, 0.4575], ["O", "2a", 0.03, 0.7687, 0.5338], ["O", "2a", 0.3725, 0.1633, 0.6339], ["O", "2a", 0.3993, 0.5811, 0.7152], ["N", "2a", 0.1138, 0.4469, 0.8942], ["N", "2a", 0.2397, 0.0164, 0.1886], ["N", "2a", 0.2863, 0.107, 0.9288], ["S", "2a", 0.4787, 0.8141, 0.2263], ["Cl", "2a", 0.3488, 0.9243, 0.6628]]}}, "values": {"formation_energy_eV_per_atom": -0.351, "energy_above_hull_meV_per_atom": 207, "cohesive_energy_eV_per_atom": 4.53, "band_gap_eV": 3.12, "gap_is_direct": false, "least_direct_gap_eV": 3.15, "density_g_per_cm3": 1.67, "volume_Å3_per_atom": 9.46, "magnetic_order": "none", "covalent_groups_of_non_metals_per_formula_unit": {"C8H12N3O3S": 1}, "dimensions_of_bonding": 0, "is_polar": true, "nearest_neighbours_Å": {"H–O": 0.98, "H–N": 1.02, "C–H": 1.08, "C–O": 1.22, "C–N": 1.32, "C–S": 1.8, "H–Cl": 2.08}, "neighbours": {"C1": "2 N at 1.32 and 1.36 Å and 1 C at 1.41 Å", "C2": "1 H at 1.08 Å, 1 C at 1.35 Å and 1 N at 1.36 Å (C–C–N 122°)", "C3": "1 H at 1.08 Å and 2 C at 1.35 and 1.41 Å (C–C–C 118°)", "C4": "2 H at 1.10 Å (108° apart), 1 O at 1.41 Å and 1 C at 1.52 Å (O–C–C 112°)", "C5": "1 H at 1.09 Å, 1 O at 1.43 Å, 1 C at 1.52 Å (O–C–C 109°) and 1 S at 1.83 Å", "C6": "1 O at 1.22 Å and 2 N at 1.38 and 1.39 Å", "C7": "2 H at 1.09 Å (111° apart), 1 C at 1.52 Å and 1 S at 1.80 Å (C–C–S 103°)", "C8": "1 H at 1.09 Å, 1 O at 1.41 Å, 1 N at 1.47 Å and 1 C at 1.52 Å", "H1, H3, H5, H6, H7, H10, H11 and H12": "1 C at 1.08 to 1.10 Å", "H2 and H8": "1 N at 1.02 Å, facing 1 Cl at 2.26 to 2.48 Å (N–H···Cl 146 to 163°)", "H4": "1 O at 0.98 Å, facing 1 Cl at 2.08 Å (O–H···Cl 171°)", "H9": "1 N at 1.03 Å, facing 1 Cl at 2.22 Å (N–H···Cl 157°)", "O1": "1 H at 0.98 Å and 1 C at 1.41 Å", "O2": "2 C at 1.41 and 1.43 Å (114° apart)", "O3": "1 C at 1.22 Å", "N1": "2 H at 1.02 Å (120° apart) and 1 C at 1.32 Å", "N2": "1 H at 1.03 Å and 2 C at 1.36 and 1.38 Å (C–N–C 125°)", "N3": "3 C (1 at 1.36, 1 at 1.39 and 1 at 1.47 Å)", "S": "2 C at 1.80 and 1.83 Å (89° apart)", "Cl": "1 H at 2.08 Å"}, "lowest_mixture_of_other_formulas": [{"formula": "(NH4)2SO4", "space_group": "Pna2_1", "share_of_atoms": 0.402, "formation_energy_eV_per_atom": -0.92, "structure_is_from": "the Materials Project"}, {"formula": "C", "share_of_atoms": 0.286}, {"formula": "NH4Cl", "space_group": "P-43m", "share_of_atoms": 0.214, "formation_energy_eV_per_atom": -0.706, "structure_is_from": "the Materials Project"}, {"formula": "(NH4)2S", "space_group": "Fm-3m", "share_of_atoms": 0.098, "formation_energy_eV_per_atom": -0.377, "structure_is_from": "OQMD"}], "energy_above_that_mixture_meV_per_atom": 207}, "measured": ["Measured at an unlisted temperature: a = 6.077 Å, b = 16.324 Å, c = 6.344 Å and β = 115.58° (CrystEngComm, 2015; COD 7219137). The relaxed volume is 6.7% smaller. In the measured cell, the relaxed fractional coordinates put the farthest atom 0.46 Å from its measured place."], "notes_on_the_results": {"notes": ["DFT reaches this structure both by itself and after a learned potential has taken the relaxation's first steps. No distortion of lower symmetry was looked for, except any that an order of spins or orbitals brings, so the crystal may be unstable against one.", "Its volume ends 7% smaller than in the measured structure from which it began. The calculation leaves out thermal and zero-point expansion.", "The strongest bonds, judged by their lengths, form separate C₈H₁₂O₃N₃S groups and single Cl atoms, and the shortest contact between those is H–Cl at 2.08 Å. Between atoms other than H it is C–O at 3.01 Å.", "No moments survive from a start with parallel spins.", "The band gap is indirect, from Γ to the zone-boundary point k = (0.5, 0, −0.5). The least direct gap lies at the zone-boundary point k = (0.5, 0, −0.5). Here k is in the reciprocal axes of the conventional cell."]}, "run_times": {"relaxation_and_ground_state": ["The learned potential PET-MAD, first guess at the structure, which DFT may not use (56 atoms): 29 s on 4 vCPUs (Intel Xeon).", "r²SCAN+rVV10 single point, 2 runs (56 atoms, 20 k-points, spin-polarised): 20 to 21 s each on 16 vCPUs (AMD EPYC).", "r²SCAN+rVV10 relaxation, 4 runs (56 atoms): from 27 s (12 k-points, 9 steps) to 56 s (20 k-points, 15 steps) on 16 vCPUs, summing to 2.5 min.", "r²SCAN+rVV10 single point with band energies, 3 runs (56 atoms, 20 k-points): from 21 s (bands at 20 k-points) to 32 s (bands at 57 k-points) on 16 vCPUs (AMD EPYC), summing to 79 s.", "Together these used 74 vCPU-minutes."]}}